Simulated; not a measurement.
{"formula": "La2TiIr4Si3", "space_group": "P-4m2", "property": "electric field gradients and quadrupole couplings", "method": {"name": "r²SCAN", "program": "dft", "known_error": "These runs use's own PAW data, which differ from the ground state's."}, "notes": ["The gradients are for atoms at rest. Vzz is the tensor's principal value of largest size. A coupling is the size of eQVzz/h, for the isotope's tabulated quadrupole moment Q (Stone, IAEA, INDC(NDS)-0833, 2021). A site's number counts its element's sites in the structure's order.", "Spin–orbit coupling is left out, which can move the gradients at and beside Ir. In our tests it moved some heavy elements' by next to nothing, and Bi's in Bi₂Se₃ by over half."], "caution": "Some of these results are doubtful; see the notes after them.", "values": {"sites": {"La": {"Vzz_1e21_V_per_m2": -6.53, "asymmetry": 0.96, "isotope": "139La", "quadrupole_coupling_size_MHz": 32.5, "highest_NQR_line_MHz": 6.29}, "Ti": {"Vzz_1e21_V_per_m2": 2.59, "asymmetry": 0.0, "isotope": "49Ti", "quadrupole_coupling_size_MHz": 15.5, "highest_NQR_line_MHz": 3.31}, "Ir1": {"Vzz_1e21_V_per_m2": 12.0, "asymmetry": 0.0, "Vzz_axis": "along c", "isotope": "191Ir", "quadrupole_coupling_size_MHz": 236, "highest_NQR_line_MHz": 118}, "Ir2": {"Vzz_1e21_V_per_m2": 7.65, "asymmetry": 0.0, "Vzz_axis": "along c", "isotope": "191Ir", "quadrupole_coupling_size_MHz": 151, "highest_NQR_line_MHz": 75.4}, "Ir3": {"Vzz_1e21_V_per_m2": 45.7, "asymmetry": 0.14, "Vzz_axis": "at right angles to c", "isotope": "191Ir", "quadrupole_coupling_size_MHz": 902, "highest_NQR_line_MHz": 453}, "Si1": {"Vzz_1e21_V_per_m2": -0.63, "asymmetry": 0.0}, "Si2": {"Vzz_1e21_V_per_m2": -1.67, "asymmetry": 0.19}}}, "structure": {"cell": {"a": 4.152, "c": 10.435}, "sites": [["La", "2g", 0, 0.5, 0.2531], ["Ti", "1a", 0, 0, 0], ["Ir", "1c", 0.5, 0.5, 0.5], ["Ir", "1d", 0, 0, 0.5], ["Ir", "2g", 0, 0.5, 0.8611], ["Si", "1b", 0.5, 0.5, 0], ["Si", "2g", 0, 0.5, 0.6218]], "relaxed_in": "r²SCAN", "starting_structure": "a calculated one from the Alexandria database"}, "ground_state": {"method": "r²SCAN", "program": "dft", "energy_above_hull_meV_per_atom": 0, "magnetic_order": "none"}, "notes_on_the_results": {"notes": ["By Löwdin's projections in the DFT code, Ir1's d orbitals hold 8.08 electrons, and dxy + dx²−y² − (dxz + dyz)/2 − dz² is −0.22, with z along the axis of Vzz; Ir2's d orbitals hold 8.07 electrons, and dxy + dx²−y² − (dxz + dyz)/2 − dz² is −0.18, with z along the axis of Vzz; Ir3's d orbitals hold 8.08 electrons, and dxy + dx²−y² − (dxz + dyz)/2 − dz² is −0.02, with z along the axis of Vzz. These counts move charge from anions to cations, so they compare only between sites with like neighbours, and to about 0.03 electron. A positive imbalance makes Vzz more positive, but uneven p orbitals, which aren't counted, often outweigh it.", "The gradient at Ir1, Ir2 and Ir3 is less sure than the known error says.", "At La, Ti, Si1 and Si2, a coarser mesh of k-points may change the gradient by up to a quarter, or by 0.04 × 10²¹ V/m² where it is small.", "Where the asymmetry is near 1, Vzz's sign and axis say little."]}, "run_times": {"this_property": ["r²SCAN single point with electric field gradients (10 atoms, 2,250 k-points): 3.4 min on 4 vCPUs (Intel Xeon).", "r²SCAN single point with electric field gradients on a coarser k-mesh as a check (10 atoms, 1,014 k-points): 83 s on 4 vCPUs (Intel Xeon).", "r²SCAN single point (10 atoms, 486 k-points): 45 s on 4 vCPUs (AMD EPYC).", "Together these used 22 vCPU-minutes."]}}